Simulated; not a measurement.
{"formula": "Rb2Cu3CrF12", "space_group": "C2/m", "property": "orbital make-up of the electronic states", "method": {"name": "r²SCAN+U (U = 3 eV on Cu and 1 eV on Cr), with Löwdin's projections of the states", "program": "our DFT code", "known_error": "In our tests on eleven compounds of Cr to Ni, VASP's U, which acts on other orbitals than our DFT code's, gave the d states 1 to 9 points more of the valence edge, in one made the lowest empty state another band's, and moved the d states' centre up by up to 0.4 eV and the anion's p down by up to 0.6 in the five where those were compared, while another choice of orbitals often changes a share by 10 to 60% of itself."}, "notes": ["Our DFT code projects the states on free atoms' orbitals, made orthogonal by Löwdin's method, and our own script averages over energy, so counts and shares are approximate.", "A shell's centre is the mean energy of the middle 80% of its filled states, over all its element's atoms, and its marks are the means around their 10% and 90% points. Its count includes its share of the bonds, so a formally empty shell has one too.", "What a shell has below the lowest energy that is counted, as in the 2s bands of N, O and F, is left out, so its count can be short.", "Energies are from the valence-band top, and states are counted down to −12 eV, or −17 for Rb 4p. A shell may have gaps between its marks, so its centre is a mean and needn't be a level. Weight in a distant band can pull a mark far out, and the centre too.", "The U lowers the filled states of the shell that it acts on and raises the empty ones, so these figures depend on its size.", "The shares of the highest filled and the lowest empty state are means over any states that are degenerate with them. Those within 0.3 eV can differ, since a flatter band nearby can outweigh that state.", "The rest of the states lies in shells that aren't named, such as most elements' outer s, or in no orbital, as between the atoms. Most metals' empty p shells aren't projected on, so their neighbours' counts and shares take in part of that weight.", "These states are calculated without spin–orbit coupling, which would split Rb 4p.", "The remaining notes are on the crystal's structure and ground state.", "In our tests on five chlorides and bromides, the gap in r²SCAN with a U was up to 1.5 eV too narrow. We have tested no fluoride, whose gap may be several eV too narrow.", "r²SCAN+U can choose the wrong magnetic order, or give one to a crystal that really has none.", "With a U, an order of the d orbitals can distort a crystal far more than it really does."], "caution": "The crystal's structure or ground state is in some doubt; see the notes after the results.", "values": {"filled_shells": {"Rb 4p": {"electrons_per_atom": 6.0, "centre_eV": -8.39, "lower_mark_eV": -8.5, "upper_mark_eV": -8.3}, "Cu 3d": {"electrons_per_atom": 9.1, "centre_eV": -2.61, "lower_mark_eV": -5.1, "upper_mark_eV": -0.7}, "Cr 3d": {"electrons_per_atom": 3.7, "centre_eV": -3.33, "lower_mark_eV": -5.3, "upper_mark_eV": -0.1}, "F 2p": {"electrons_per_atom": 5.7, "centre_eV": -3.04, "lower_mark_eV": -5.0, "upper_mark_eV": -1.2}}, "shares_within_0.3_eV_of_the_valence_band_top_percent": {"F 2p": 39, "Cu 3d": 33, "Cr 3d": 25, "the rest": 4}, "shares_within_0.3_eV_of_the_conduction_band_bottom_percent": {"Cr 3d": 68, "F 2p": 26, "Cu 3d": 1, "the rest": 5}, "shares_of_the_highest_filled_state_percent": {"F 2p": 39, "Cr 3d": 37, "Cu 3d": 20, "the rest": 4}, "shares_of_the_lowest_empty_state_percent": {"Cr 3d": 70, "F 2p": 25, "the rest": 5}, "other_spins_edge_below_the_valence_band_top_eV": 0.17, "other_spins_edge_above_the_conduction_band_bottom_eV": 1.55, "top_and_bottom_have_opposite_spins": false}, "structure": {"cell": {"a": 12.067, "b": 6.941, "c": 7.672, "beta": 121.77}, "sites": [["Rb", "4i", 0.3901, 0, 0.6703], ["Cu", "2a", 0, 0, 0], ["Cu", "4e", 0.25, 0.25, 0], ["Cr", "2c", 0, 0, 0.5], ["F", "4i", 0.0706, 0, 0.3391], ["F", "4i", 0.3258, 0, 0.0783], ["F", "8j", 0.1162, 0.1876, 0.6563], ["F", "8j", 0.125, 0.2008, 0.0747]], "relaxed_in": "r²SCAN+U (U = 3 eV on Cu and 1 eV on Cr)", "starting_structure": "a calculated one from the Alexandria database"}, "ground_state": {"method": "r²SCAN+U", "program": "our DFT code", "energy_above_hull_meV_per_atom": 20, "magnetic_order": "ferrimagnetic", "kind_of_order_is_decided_in_this_method": false}, "notes_on_the_results": {"notes": ["The highest energy at which Rb 4p holds most of the states is −8.28 eV, and the next band begins 1.80 eV above that.", "The remaining notes are on the crystal's structure and ground state.", "The crystal's structure is within 0.1 Å of space group R-3m.", "The crystal's relaxation began in space group R-3m with 18 atoms in the primitive cell, and didn't keep that symmetry.", "The magnetic order is undecided, since the lowest states are too close to rank with confidence.", "The electrons with a U may settle in several states, and this is the lowest that a search found in this cell."]}, "run_times": {"this_property": ["Our DFT code, r²SCAN+U single point with density of states (18 atoms, 5×5×5 k-mesh, 10×10×10 k-mesh for the density of states, spin-polarised): 2.4 min on 16 vCPUs (Intel Xeon)."]}}